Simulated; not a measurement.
{"reaction": "CoF2 + H2 → CoHF + HF", "what": "Exchange of F in cobalt difluoride with H2, in the gas", "about": "Each species is calculated as one uncharged molecule in vacuum, in its lowest form found, whatever its form in a real solid, liquid or vapour. Molecules are chosen to fill series, and some have never been made.", "series": ["Exchange of X in CoX2 with H2, in the gas", "Exchange of F in CoF2 with a co-reactant, in the gas"], "method": {"program": "Our DFT code, in Gaussian basis sets, with all electrons and scalar relativity (X2C).", "structures": "Shapes, conformers and spins were searched with the learned potential OrbMol-v2. The lowest few of each spin were then relaxed in PBE0-D3(BJ), which also gave the harmonic vibrations. That used x2c-TZVPPall on C and H, and the energies' basis on other atoms.", "energies": "Single points on those structures, each with a search for lower electronic states, in x2c-TZVPPall (quadruple zeta from K on) with added diffuse functions, and with no counterpoise correction. Open shells are unrestricted, and so is a singlet where that lowers it. Each species has the spin that is lowest in ωB97M-V, which is the main method. ωB97M(2) is a double hybrid. Its second-order term can fail badly for a partly filled d shell, above all in the first row.", "CCSD(T)": "On restricted Hartree–Fock orbitals, in x2c-TZVPPall, plus MP2's change on going to x2c-QZVPPall with added diffuse functions. Hf to Hg instead have cc-pwCVTZ-PP and cc-pwCVQZ-PP, with core potentials. The valence is correlated, with any shells just under it, and the rest is frozen. It isn't extrapolated to a complete basis. Where CCSD(T)'s reference wasn't Hartree–Fock's lowest determinant, both runs of MP2 kept that reference, by maximum overlap. ", "ωB97M-V in PySCF": "A repeat in a second code, PySCF, on the same structures, in def2-TZVPPD, which has core potentials beyond Kr and otherwise no relativity.", "thermal_terms": "An ideal gas at 1 bar, of rigid rotors with PBE0-D3(BJ)'s unscaled harmonic vibrations. The entropy of modes under about 100 cm⁻¹ is damped by Grimme's formula. Only one conformer counts, so entropies and free energies of floppy molecules are rough. All the methods share these terms, and the spin–orbit shift.", "charges_and_bond_orders": "Intrinsic charges and spin populations come from our DFT code's own form of intrinsic atomic orbitals, and bond orders are Wiberg–Mayer indices in similar orbitals.", "spin_orbit_coupling": "Only degenerate radicals' first-order lowering is counted, from their PBE0 orbitals, or for a free atom from our DFT code's built-in PBE atom."}, "check_against_measurements": "This reaction counts as unchecked, as the check had too few cases like it. On 30 measured exchange enthalpies (nearly all the mean, per ligand, of replacing all of a centre's halides, methyls or hydrides with HF or water), ωB97M-V is off by a mean of 5 kJ/mol (11%), and passes the marks that were set beforehand.", "check_of_the_search": "Of 139 random reactions that were searched again, with 2.5 times the effort and other random starts, 0 of 263 species and 2 of 32 saddles came out over 4 kJ/mol lower. The largest fall in a barrier was 41 kJ/mol (13%). The reaction enthalpies moved by a mean of 0.1 kJ/mol (0.04%). That leaves out 1 whose repeat hadn't ended.", "doubts": ["Some of these results are doubtful; see the notes after them."], "products_less_reactants": {"enthalpy_at_298_K_kJ_per_mol": {"ωB97M-V": 98.0, "PBE0-D3(BJ)": 94.7, "r²SCAN-D4": 114.3, "ωB97M(2)": 102.5, "CCSD(T)": 95.8, "ωB97M-V in PySCF": 98.2}, "agreement": "The 6 values agree on its sign. They span 20 kJ/mol, or 20% of ωB97M-V's.", "its_parts_kJ_per_mol": {"ωB97M-V electronic energy": 91.7, "spin–orbit shift": 0.0, "PBE0-D3(BJ) zero-point energy": 8.2, "heating to 298 K": -1.9}, "PBE0-D3(BJ)_entropy_at_298_K_J_per_mol_K": 25, "ωB97M-V_Gibbs_energy_at_1_bar_kJ_per_mol": {"298 K": 90, "500 K": 85, "700 K": 81}, "D3(BJ)_dispersion's_part_of_PBE0's_value_kJ_per_mol": 0.1}, "barrier": {"path": "One step, in the reactant's spin, in which one molecule of the co-reactant binds to the centre, and passes a hydrogen to the leaving ligand's donor atom. No other mechanism was searched, and one may be faster. Oxidative addition followed by reductive elimination, a common path on a centre with d electrons to spare, wasn't searched.", "search": "It's the lowest found in 16 tries with the learned potential OrbMol-v2, refined in PBE0-D3(BJ). It was followed downhill to both sides in PBE0-D3(BJ) too.", "check_against_measurements": "This kind of step is unchecked, as the check had no such case. A check on 9 measured activation energies (of β-hydride elimination from alkyls of B, Al and Ga, and of the decay of SiH4, Si2H6 and GeH4) missed its marks, as only 5 gave a saddle in PBE0. With ωB97M-V added for such saddles, 9 of the same cases give one, and ωB97M-V is off by a mean of 10 kJ/mol (6.3%), and most on Si2H6, whose saddle lies under its products. Its changes between like molecules are 83% off, and too few are clear for a verdict.", "notes": ["In enthalpy the saddle lies below the separate products, so parting those takes more than this barrier."], "from_the_separate_reactants_to_the_saddle_without_tunnelling": {"enthalpy_at_298_K_kJ_per_mol": {"ωB97M-V": 92.5, "PBE0-D3(BJ)": 82.8, "r²SCAN-D4": 87.3, "ωB97M(2)": 97.6, "CCSD(T)": 94.9, "ωB97M-V in PySCF": 88.6}, "agreement": "The 6 values agree on its sign. They span 15 kJ/mol, or 16% of ωB97M-V's.", "its_parts_kJ_per_mol": {"ωB97M-V electronic energy": 84.5, "spin–orbit shift": 9.2, "PBE0-D3(BJ) zero-point energy": 6.3, "heating to 298 K": -7.4}, "PBE0-D3(BJ)_entropy_at_298_K_J_per_mol_K": -88, "ωB97M-V_Gibbs_energy_at_1_bar_kJ_per_mol": {"298 K": 119, "500 K": 138, "700 K": 159}, "D3(BJ)_dispersion's_part_of_PBE0's_value_kJ_per_mol": -1.9}, "saddle_in_PBE0-D3(BJ)": {"imaginary_wavenumber_cm⁻¹": 664, "breaking": [{"bond": "H–H", "length_Å": 1.129, "order": 0.4}, {"bond": "Co–F", "length_Å": 2.031, "order": 0.22}], "forming": [{"bond": "F–H", "length_Å": 1.103, "order": 0.41}, {"bond": "Co–H", "length_Å": 1.688, "order": 0.36}], "moving_hydrogen's_intrinsic_charge_e": 0.32, "centre's_intrinsic_charge_e": 1.33, "atoms_Å": "Co 0.000 0.000 0.000; F 1.852 -0.080 0.830; F -1.598 0.703 -0.157; H 0.887 -1.264 -0.682; H 1.624 -0.832 0.056"}}, "rates": {"method": "Transition-state theory for this one path, with no tunnelling or recrossing, for a free precursor molecule in 100 Pa of the co-reactant. It's capped where the step or its reverse would outrun the collisions of hard spheres 5 Å across. Oxidative addition followed by reductive elimination, a common path on a centre with d electrons to spare, wasn't searched. It's the forward rate alone, in the high-pressure limit, so a small molecule at a reactor's pressure can be far slower, and a surface far faster. The rates aren't checked against measurements, and an error of 10 kJ/mol changes one 8-fold at 300 °C. The methods share their entropies, whose error can be tenfold too, and isn't in the spread.", "200 °C": {"log10_of_the_rate_per_s": {"ωB97M-V": -5.0, "PBE0-D3(BJ)": -3.9, "r²SCAN-D4": -4.4, "ωB97M(2)": -5.5, "CCSD(T)": -5.2}, "spread_across_methods_in_powers_of_ten": 1.6, "in_ωB97M-V": {"set_by": "the saddle", "ΔH_kJ_per_mol": 88, "log10_of_the_prefactor_of_exp(−ΔH/RT)_per_s": 4.8}}, "300 °C": {"log10_of_the_rate_per_s": {"ωB97M-V": -3.2, "PBE0-D3(BJ)": -2.3, "r²SCAN-D4": -2.7, "ωB97M(2)": -3.7, "CCSD(T)": -3.4}, "spread_across_methods_in_powers_of_ten": 1.4, "in_ωB97M-V": {"set_by": "the saddle", "ΔH_kJ_per_mol": 87, "log10_of_the_prefactor_of_exp(−ΔH/RT)_per_s": 4.7}}, "400 °C": {"log10_of_the_rate_per_s": {"ωB97M-V": -2.0, "PBE0-D3(BJ)": -1.2, "r²SCAN-D4": -1.6, "ωB97M(2)": -2.4, "CCSD(T)": -2.2}, "spread_across_methods_in_powers_of_ten": 1.2, "in_ωB97M-V": {"set_by": "the saddle", "ΔH_kJ_per_mol": 85, "log10_of_the_prefactor_of_exp(−ΔH/RT)_per_s": 4.6}}}, "species": [{"species": "CoF2", "name": "cobalt difluoride", "formula": "CoF2", "spin": "quartet", "⟨S²⟩_in_ωB97M-V": 3.765, "spins_tried": ["doublet", "quartet"], "starts_relaxed": {"by the learned potential": 14, "by DFT, until clearly higher": 6}, "in_PBE0-D3(BJ)": {"bonds_to_the_centre": [{"ligand": "F", "count": 2, "distances_Å": {"Co–F": 1.731}, "bond_order": 0.52, "relaxed_force_constant_N_per_m": 408, "ligand's_intrinsic_charge_e": -0.71}], "angles_degrees": {"F–Co–F": [180]}, "centre's_charge_e": {"intrinsic": 1.41, "Bader": 1.41}, "centre's_intrinsic_spin_population": 2.81, "dipole_moment_D": 0.0, "highest_filled_level_eV": -8.89, "orbital_gap_eV": 4.93, "zero_point_energy_kJ_per_mol": 10.2, "entropy_at_298_K_J_per_mol_K": 261, "strongest_harmonic_infrared_bands_[cm⁻¹,km/mol]": [[162, 78], [771, 222]], "atoms_Å": "Co 0.000 0.000 0.000; F 1.620 -0.147 0.593; F -1.619 0.148 -0.594"}}, {"species": "H2", "name": "hydrogen", "formula": "H2", "smiles": "[H][H]", "spin": "singlet"}, {"species": "CoHF", "name": "fluorohydridocobalt", "formula": "HCoF", "spin": "quartet", "⟨S²⟩_in_ωB97M-V": 3.759, "spins_tried": ["doublet", "quartet"], "starts_relaxed": {"by the learned potential": 14, "by DFT, until clearly higher": 6}, "in_PBE0-D3(BJ)": {"bonds_to_the_centre": [{"ligand": "H", "count": 1, "distances_Å": {"Co–H": 1.565}, "bond_order": 0.7, "relaxed_force_constant_N_per_m": 207, "ligand's_intrinsic_charge_e": -0.46}, {"ligand": "F", "count": 1, "distances_Å": {"Co–F": 1.761}, "bond_order": 0.41, "relaxed_force_constant_N_per_m": 368, "ligand's_intrinsic_charge_e": -0.75}], "angles_degrees": {"F–Co–H": [180]}, "centre's_charge_e": {"intrinsic": 1.21, "Bader": 1.14}, "centre's_intrinsic_spin_population": 2.97, "dipole_moment_D": 1.38, "highest_filled_level_eV": -8.74, "orbital_gap_eV": 5.1, "zero_point_energy_kJ_per_mol": 20.0, "entropy_at_298_K_J_per_mol_K": 243, "strongest_harmonic_infrared_bands_[cm⁻¹,km/mol]": [[397, 262], [658, 122], [1886, 185]], "atoms_Å": "Co 0.000 0.000 0.000; H -0.820 -1.256 -0.444; F 0.924 1.413 0.499"}}, {"species": "HF", "name": "hydrogen fluoride", "formula": "HF", "smiles": "F", "spin": "singlet"}], "notes_on_the_results": {"doubts": ["Our DFT code warned of CoF2 in r²SCAN-D4 (unstable start), so that method's value is less sure.", "Our DFT code warned of CoF2 in CCSD(T) (reference not lowest), so that method's value is less sure."]}, "run_times": ["search over shapes, conformers and spins, with the learned potential OrbMol-v2, 4 runs (2 to 3 atoms): 10 to 12 s each on 4 vCPUs (AMD EPYC).", "PBE0-D3(BJ) relaxations and vibrations, in our DFT code, 4 runs (2 to 3 atoms): 3 to 451 s each on 4 vCPUs (AMD EPYC).", "single points in four functionals, with PBE0's charges and bond orders, in our DFT code, 5 runs (2 to 5 atoms): 9 to 106 s each on 4 vCPUs (AMD EPYC).", "CCSD(T) in a triple-zeta basis, and MP2 in a quadruple-zeta one, in our DFT code, 5 runs (2 to 3 atoms): 3 to 115 s each on 4 vCPUs (AMD EPYC).", "search for the saddle point, with the learned potential OrbMol-v2 (5 atoms): 45 s on 4 vCPUs (AMD EPYC).", "PBE0-D3(BJ) saddle search and vibrations, in our DFT code (5 atoms): 334 s on 4 vCPUs (AMD EPYC).", "CCSD(T) in a triple-zeta basis, and MP2 in a quadruple-zeta one, in our DFT code (5 atoms): 113 s on 8 vCPUs (AMD EPYC)."]}